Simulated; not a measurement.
{"formula": "MgAl2GeO6", "space_group": "C2/c", "property": "electric field gradients and quadrupole couplings", "method": {"name": "r²SCAN", "program": "dft", "known_error": "In our tests on 74 crystals, 83 quadrupole couplings of various elements lay typically 10% from the measured ones, and within 25% four times in five, though small ones can be far off."}, "notes": ["The gradients are for atoms at rest. Vzz is the tensor's principal value of largest size. A coupling is the size of eQVzz/h, for the isotope's tabulated quadrupole moment Q (Stone, IAEA, INDC(NDS)-0833, 2021). A site's number counts its element's sites in the structure's order.", "The remaining notes are on the crystal's structure and ground state.", "The gap in r²SCAN is typically 20 to 30% too narrow, by our tests."], "values": {"sites": {"Mg": {"Vzz_1e21_V_per_m2": -1.65, "asymmetry": 0.78, "isotope": "25Mg", "quadrupole_coupling_size_MHz": 7.96, "highest_NQR_line_MHz": 2.18}, "Al": {"Vzz_1e21_V_per_m2": -1.86, "asymmetry": 0.65, "Vzz_axis": "at 38° to its shortest bond (to O)", "isotope": "27Al", "quadrupole_coupling_size_MHz": 6.6, "highest_NQR_line_MHz": 1.85}, "Ge": {"Vzz_1e21_V_per_m2": -8.12, "asymmetry": 0.06, "isotope": "73Ge", "quadrupole_coupling_size_MHz": 38.5, "highest_NQR_line_MHz": 6.41}, "O1": {"Vzz_1e21_V_per_m2": 10.5, "asymmetry": 0.73, "isotope": "17O", "quadrupole_coupling_size_MHz": 6.47, "highest_NQR_line_MHz": 1.79}, "O2": {"Vzz_1e21_V_per_m2": -2.66, "asymmetry": 0.72, "isotope": "17O", "quadrupole_coupling_size_MHz": 1.65, "highest_NQR_line_MHz": 0.456}, "O3": {"Vzz_1e21_V_per_m2": 7.13, "asymmetry": 0.26, "isotope": "17O", "quadrupole_coupling_size_MHz": 4.41, "highest_NQR_line_MHz": 1.31}}}, "structure": {"cell": {"a": 8.76, "b": 10.169, "c": 5.536, "beta": 115.11}, "sites": [["Mg", "4e", 0, 0.1004, 0.25], ["Al", "8f", 0.1333, 0.4214, 0.1778], ["Ge", "4e", 0, 0.8134, 0.25], ["O", "8f", 0.1064, 0.2509, 0.0707], ["O", "8f", 0.1165, 0.4382, 0.4812], ["O", "8f", 0.1288, 0.0755, 0.6719]], "relaxed_in": "r²SCAN", "starting_structure": "a calculated one from the Alexandria database"}, "ground_state": {"method": "r²SCAN", "program": "dft", "energy_above_hull_meV_per_atom": 116, "magnetic_order": "none"}, "notes_on_the_results": {"notes": ["By Löwdin's projections, Al's p orbital along the axis of Vzz holds 0.41 electrons, and the two across it 0.41 each on average. These counts move charge from anions to cations, so they compare only between sites with like neighbours, and to about 0.03 electron. In our tests an imbalance of under 0.2 electron followed the gradient poorly."]}, "run_times": {"this_property": ["r²SCAN single point with electric field gradients (20 atoms, 175 k-points): 7 s on 16 vCPUs (AMD EPYC).", "r²SCAN single point (20 atoms, 175 k-points): 6 s on 16 vCPUs (AMD EPYC).", "Together these used 3.5 vCPU-minutes."]}}